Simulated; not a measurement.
{"formula": "CaMg5Bi4", "space_group": "P-3m1", "property": "spin–orbit splittings at the band edges", "method": {"name": "r²SCAN with spin–orbit coupling", "program": "dft", "known_error": "In our tests on 11 semiconductors with no atom heavier than tellurium, r²SCAN's split-off energies were typically 5% under the measured ones (in Carrier and Wei, arXiv:cond-mat/0403409), while its gaps are usually too narrow, and its spin splittings have had only one test against measurement (Sakano et al., arXiv:1205.3005)."}, "notes": ["The bands, and so the gap, were made self-consistent with spin–orbit coupling, with no atom moved.", "The remaining notes are on the crystal's structure and ground state.", "Without spin–orbit coupling, the gap in r²SCAN+rVV10 of a compound of Pb, Bi or Po can be far wider than the real one, as it is in PbTe and Bi₂Te₃.", "With spin–orbit coupling a gap in r²SCAN+rVV10 is usually too narrow, so it needn't be nearer the real one than the gap without."], "values": {"r²SCAN_gap_without_the_coupling_eV": 0.53, "r²SCAN_gap_with_the_coupling_eV": 0.0}, "structure": {"cell": {"a": 4.69, "c": 15.036}, "sites": [["Ca", "1a", 0, 0, 0], ["Mg", "1b", 0, 0, 0.5], ["Mg", "2d", "1/3", "2/3", 0.1919], ["Mg", "2d", "1/3", "2/3", 0.6795], ["Bi", "2d", "1/3", "2/3", 0.3911], ["Bi", "2d", "1/3", "2/3", 0.8766]], "relaxed_in": "r²SCAN+rVV10", "starting_structure": "a calculated one, made by putting other elements into a structure from the Materials Project or the Crystallography Open Database and relaxing it with the learned potential PET-OMat"}, "ground_state": {"method": "r²SCAN+rVV10", "program": "dft", "energy_above_hull_meV_per_atom": 1, "magnetic_order": "none"}, "notes_on_the_results": {"notes": ["With the coupling any gap is under 0.05 eV in this functional, so there are no band edges to tell of."]}, "run_times": {"this_property": ["r²SCAN single point, 2 runs (10 atoms): 7 s (36 k-points) and 12 s (192 k-points) on 4 vCPUs (AMD EPYC).", "r²SCAN single point with band energies (10 atoms, 98 k-points, bands at 70 k-points): 10 s on 16 vCPUs (AMD EPYC).", "r²SCAN single point with band energies, 3 runs (10 atoms, 98 k-points): from 9 s (bands at 5 k-points) to 12 s (bands at 21 k-points) on 4 vCPUs (AMD EPYC), summing to 33 s.", "r²SCAN+SOC single point with band energies (10 atoms, 72 k-points, with a search for the band edges over many further k-points): 14 s on 16 vCPUs (AMD EPYC).", "Together these used 9.9 vCPU-minutes."]}}